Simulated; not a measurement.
{"formula": "Ca2Rh2In", "space_group": "C2/c", "property": "Bader charges", "method": {"name": "r²SCAN, with Bader's analysis of the density", "program": "our DFT code", "known_error": "In our tests on over 100 crystals, our DFT code's and VASP's mean charges of an element differed by 0.01 e in the median, and by about 0.3 e at most, in perchlorates, where our DFT code's match a calculation with all the electrons."}, "notes": ["A Bader charge is not an oxidation state: in a salt it's usually smaller, and in an alloy it also counts how the atoms share the space.", "Our own script averages the atoms' charges, and gives any maximum of the density on a bond between two like atoms of a non-metal or metalloid to those atoms.", "Electrons between the atoms, as in an electride, count as an atom's unless the density has a maximum there."], "structure": {"cell": {"a": 10.242, "b": 5.657, "c": 7.911, "beta": 104.32}, "sites": [["Ca", "8f", 0.1471, 0.1445, 0.1455], ["Rh", "8f", 0.1415, 0.3499, 0.5098], ["In", "4e", 0, 0.6214, 0.25]], "relaxed_in": "r²SCAN", "starting_structure": "a calculated one, made by putting other elements into a structure from the Materials Project or the Crystallography Open Database and relaxing it with the learned potential PET-OMat"}, "values": {"mean_charges_e": {"Ca": 1.34, "Rh": -1.3, "In": -0.08}, "mean_basin_volumes_Å3": {"Ca": 14.5, "Rh": 28.3, "In": 25.6}}, "ground_state": {"method": "r²SCAN", "program": "our DFT code", "energy_above_hull_meV_per_atom": 14, "magnetic_order": "none"}, "notes_on_the_results": {"notes": ["The remaining notes are on the crystal's structure and ground state.", "The crystal lies 14 meV per atom above another structure of this formula, one from OQMD in space group Immm."]}, "run_times": {"this_property": ["Our DFT code, r²SCAN single point with Bader charges (10 atoms, 400 k-points): 15 s on 16 vCPUs (AMD EPYC)."]}}